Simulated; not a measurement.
{"series": "On surfaces of AlF₃, AlCl(CH₃)₂ hands one Cl to a metal atom that has 1 already, and leaves with one of the surface's halogen atoms", "what_changes": "the face or the site", "about": "These values are gathered from the members' own records, and the series may have further members that aren't given here. A pair of members is compared in the methods that have both. The methods disagree on it if two put it in opposite orders, each by more than any stated margin, and it's otherwise too close to tell if one is within that margin. Signs are counted likewise. A percentage is null where the mean size is within the margin. Agreement between methods doesn't show that they're right.", "quantities": [{"quantity": "the adsorption energy, in eV", "methods_and_checks": ["A model of a step in thermal atomic layer etching. Materials and reagents are varied systematically, so this pair needn't be a known or workable etch. A star marks what is bound to the surface. Each gas is the one written molecule, though some would condense or form dimers, as those of Al and Ga do strongly. Plane-wave PAW DFT on slabs in the DFT code, with no zero-point terms. A learned potential proposed the structures, r²SCAN+rVV10 converged them, and any other method is a single point on those. This sort missed our check against the temperatures at which chlorosilanes begin to exchange Cl for F on fluoride powders, which tests only an order. Over 14 cases, the path's highest point over the free reagent in r²SCAN+rVV10 put 16 of 22 like pairs (73%) in the measured order, where the mark was 75% and chance gives 50%. No other reagent or sort of surface was tested. Si(CH₃)₄, which doesn't react, lay above SiCl₄ on 5 of the 5 fluorides that have both values, where the mark was 5 of 6. No single step's measured barrier was found. RPBE has no dispersion term, so can put a state that dispersion binds, as it does a large adsorbed molecule, far too high. The methods' agreement is therefore also counted without it. A search with twice the effort and another seed led DFT to a highest saddle or a product over 0.1 eV lower in 8 of 28 repeated cases (by up to 1.19 eV), and to another sort of outcome in 3. On bare oxides alone, it found a lower one in 4 of 7. "], "members": [{"member": "α-AlF₃(01-12) at its fivefold site", "note": "No reliable value was found."}, {"member": "α-AlF₃(01-12) at its sixfold site", "note": "F* + AlCl(CH₃)₂ → Cl* + AlF(CH₃)₂. The gas is bound as an adduct, by its Al to the surface's F. Once the gas had left, the ligand moved to another atom.", "r²SCAN+rVV10": -2.25, "HSE06-D3(BJ)": -2.16, "rev-vdW-DF2": -1.92, "RPBE": -0.96, "ωB97M-V": -2.19}, {"member": "α-AlF₃(01-12) with one added AlF₃ unit", "note": "F* + AlCl(CH₃)₂ → Cl* + AlF(CH₃)₂. The gas is bound as an adduct, by its Al to the surface's F. Its own record lists a doubt.", "r²SCAN+rVV10": -2.21, "HSE06-D3(BJ)": -2.15, "rev-vdW-DF2": -1.91, "RPBE": -0.97, "ωB97M-V": -2.16}], "agreement": {"margin": 0.03, "all methods but RPBE": {"on_each_member's_sign": {"agree": 2, "disagree": 0}, "on_each_pair's_order": {"agree": 0, "disagree": 0, "too_close_to_tell": 1}}, "all methods": {"on_each_member's_sign": {"agree": 2, "disagree": 0}, "on_each_pair's_order": {"agree": 0, "disagree": 0, "too_close_to_tell": 1}}, "HSE06-D3(BJ) against r²SCAN+rVV10": {"on_each_member's_sign": {"agree": 2, "disagree": 0}, "on_each_pair's_order": {"agree": 0, "disagree": 0, "too_close_to_tell": 1}, "mean_difference": 0.075, "mean_absolute_difference_as_percent_of_the_mean_size": 3.4, "mean_absolute_difference_in_changes_between_members_as_percent_of_their_mean_size": 75.0}, "rev-vdW-DF2 against r²SCAN+rVV10": {"on_each_member's_sign": {"agree": 2, "disagree": 0}, "on_each_pair's_order": {"agree": 0, "disagree": 0, "too_close_to_tell": 1}, "mean_difference": 0.315, "mean_absolute_difference_as_percent_of_the_mean_size": 14.1, "mean_absolute_difference_in_changes_between_members_as_percent_of_their_mean_size": 75.0}, "ωB97M-V against r²SCAN+rVV10": {"on_each_member's_sign": {"agree": 2, "disagree": 0}, "on_each_pair's_order": {"agree": 0, "disagree": 0, "too_close_to_tell": 1}, "mean_difference": 0.055, "mean_absolute_difference_as_percent_of_the_mean_size": 2.5, "mean_absolute_difference_in_changes_between_members_as_percent_of_their_mean_size": 25.0}, "RPBE against r²SCAN+rVV10": {"on_each_member's_sign": {"agree": 2, "disagree": 0}, "on_each_pair's_order": {"agree": 0, "disagree": 0, "too_close_to_tell": 1}, "mean_difference": 1.27, "mean_absolute_difference_as_percent_of_the_mean_size": 56.7, "mean_absolute_difference_in_changes_between_members_as_percent_of_their_mean_size": 125.0}}}, {"quantity": "the reaction energy, in eV", "methods_and_checks": ["A model of a step in thermal atomic layer etching. Materials and reagents are varied systematically, so this pair needn't be a known or workable etch. A star marks what is bound to the surface. Each gas is the one written molecule, though some would condense or form dimers, as those of Al and Ga do strongly. Plane-wave PAW DFT on slabs in the DFT code, with no zero-point terms. A learned potential proposed the structures, r²SCAN+rVV10 converged them, and any other method is a single point on those. This sort missed our check against the temperatures at which chlorosilanes begin to exchange Cl for F on fluoride powders, which tests only an order. Over 14 cases, the path's highest point over the free reagent in r²SCAN+rVV10 put 16 of 22 like pairs (73%) in the measured order, where the mark was 75% and chance gives 50%. No other reagent or sort of surface was tested. Si(CH₃)₄, which doesn't react, lay above SiCl₄ on 5 of the 5 fluorides that have both values, where the mark was 5 of 6. No single step's measured barrier was found. RPBE has no dispersion term, so can put a state that dispersion binds, as it does a large adsorbed molecule, far too high. The methods' agreement is therefore also counted without it. A search with twice the effort and another seed led DFT to a highest saddle or a product over 0.1 eV lower in 8 of 28 repeated cases (by up to 1.19 eV), and to another sort of outcome in 3. On bare oxides alone, it found a lower one in 4 of 7. "], "members": [{"member": "α-AlF₃(01-12) at its fivefold site", "note": "No reliable value was found."}, {"member": "α-AlF₃(01-12) at its sixfold site", "note": "F* + AlCl(CH₃)₂ → Cl* + AlF(CH₃)₂. Once the gas had left, the ligand moved to another atom. A first search with the ligand held on the reacting atom put it 0.5 eV higher in r²SCAN+rVV10.", "r²SCAN+rVV10": 0.13, "HSE06-D3(BJ)": 0.1, "rev-vdW-DF2": 0.1, "RPBE": 0.2, "ωB97M-V": 0.09}, {"member": "α-AlF₃(01-12) with one added AlF₃ unit", "note": "F* + AlCl(CH₃)₂ → Cl* + AlF(CH₃)₂. The surface after is in the lowest form that was found with the ligand on that atom, and not the path's own. In that form the metal atom has moved by 3.6 Å, and the value includes that. Its own record lists a doubt.", "r²SCAN+rVV10": 0.25, "rev-vdW-DF2": 0.16, "RPBE": 0.32, "HSE06-D3(BJ)": 0.22, "ωB97M-V": 0.2}], "agreement": {"margin": 0.03, "all methods but RPBE": {"on_each_member's_sign": {"agree": 2, "disagree": 0}, "on_each_pair's_order": {"agree": 1, "disagree": 0}}, "all methods": {"on_each_member's_sign": {"agree": 2, "disagree": 0}, "on_each_pair's_order": {"agree": 1, "disagree": 0}}, "HSE06-D3(BJ) against r²SCAN+rVV10": {"on_each_member's_sign": {"agree": 2, "disagree": 0}, "on_each_pair's_order": {"agree": 1, "disagree": 0}, "mean_difference": -0.03, "mean_absolute_difference_as_percent_of_the_mean_size": 15.8, "mean_absolute_difference_in_changes_between_members_as_percent_of_their_mean_size": 0.0}, "rev-vdW-DF2 against r²SCAN+rVV10": {"on_each_member's_sign": {"agree": 2, "disagree": 0}, "on_each_pair's_order": {"agree": 1, "disagree": 0}, "mean_difference": -0.06, "mean_absolute_difference_as_percent_of_the_mean_size": 31.6, "mean_absolute_difference_in_changes_between_members_as_percent_of_their_mean_size": 50.0}, "ωB97M-V against r²SCAN+rVV10": {"on_each_member's_sign": {"agree": 2, "disagree": 0}, "on_each_pair's_order": {"agree": 1, "disagree": 0}, "mean_difference": -0.045, "mean_absolute_difference_as_percent_of_the_mean_size": 23.7, "mean_absolute_difference_in_changes_between_members_as_percent_of_their_mean_size": 8.3}, "RPBE against r²SCAN+rVV10": {"on_each_member's_sign": {"agree": 2, "disagree": 0}, "on_each_pair's_order": {"agree": 1, "disagree": 0}, "mean_difference": 0.07, "mean_absolute_difference_as_percent_of_the_mean_size": 36.8, "mean_absolute_difference_in_changes_between_members_as_percent_of_their_mean_size": 0.0}}}]}